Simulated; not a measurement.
{"formula": "TaMnFe", "space_group": "Imma", "property": "orbital make-up of the electronic states", "method": {"name": "r²SCAN, with Löwdin's projections of the states", "program": "our DFT code", "known_error": "In our tests on 61 crystals, our DFT code and VASP agreed within 0.05 eV on a centre and 1 point on a share nine times in ten, but another choice of orbitals often changes a share by 10 to 60% of itself, and typically moves a centre by 0.1 eV, or by 0.3 for an early metal's d and 0.7 for a metal's p."}, "notes": ["Our DFT code projects the states on free atoms' orbitals, made orthogonal by Löwdin's method, and our own script averages over energy, so counts and shares are approximate.", "A shell's centre is the mean energy of the middle 80% of its filled states, over all its element's atoms, and its marks are the means around their 10% and 90% points. Its count includes its share of the bonds, so a formally empty shell has one too.", "Energies are from the Fermi level, and states are counted down to −12 eV, or −17 for Ta 5d. A shell may have gaps between its marks, so its centre is a mean and needn't be a level. Weight in a distant band can pull a mark far out, and the centre too.", "Densities of states are of both spins, and are converged to about 5%, except beside narrow peaks and in dips. Those at the Fermi level are averaged over about 0.1 eV, so beside a steep edge they take in its tail.", "The rest of the states lies in shells that aren't named, such as most elements' outer s, or in no orbital, as between the atoms. Most metals' empty p shells aren't projected on, so their neighbours' counts and shares take in part of that weight.", "These states are calculated without spin–orbit coupling, which would split Ta 5d.", "The remaining notes are on the crystal's structure and ground state.", "r²SCAN puts the magnetic metals Cr, Fe and Co too low in energy beside many of their compounds, so one that has been made can seem unstable, most of all where that element is among its competing phases.", "r²SCAN can give a metal moments that are too large, or that the real one lacks, and can choose the wrong order."], "values": {"filled_shells": {"Ta 5d": {"electrons_per_atom": 4.0, "centre_eV": -2.59, "lower_mark_eV": -4.7, "upper_mark_eV": -0.8}, "Mn 3d": {"electrons_per_atom": 5.8, "centre_eV": -2.24, "lower_mark_eV": -4.3, "upper_mark_eV": -0.8}, "Fe 3d": {"electrons_per_atom": 6.8, "centre_eV": -2.51, "lower_mark_eV": -4.4, "upper_mark_eV": -1.0}}, "states_at_the_fermi_level_per_eV_per_atom": 0.51, "mean_states_per_eV_per_atom_in_ranges_from_the_fermi_level": {"−1.5 to 0 eV": 1.12, "−0.3 to 0 eV": 0.56, "0 to 0.3 eV": 0.58, "0 to 1.5 eV": 1.02}, "shares_at_the_fermi_level_percent": {"Ta 5d": 29, "Fe 3d": 28, "Mn 3d": 27, "the rest": 16}, "states_at_the_fermi_level_per_eV_per_atom_of_its_element": {"Ta 5d": 0.45, "Mn 3d": 0.42, "Fe 3d": 0.43}}, "structure": {"cell": {"a": 4.939, "b": 4.801, "c": 6.871}, "sites": [["Ta", "4e", 0, 0.25, 0.6262], ["Mn", "4c", 0.25, 0.25, 0.25], ["Fe", "4a", 0, 0, 0]], "relaxed_in": "r²SCAN", "starting_structure": "a calculated one from the Alexandria database"}, "ground_state": {"method": "r²SCAN", "program": "our DFT code", "energy_above_hull_meV_per_atom": 30, "magnetic_order": "ferromagnetic"}, "notes_on_the_results": {"notes": ["Within 1.5 eV of the Fermi level the density of states, per eV and atom and averaged over about 0.1 eV, is highest (2.07) at −1.20 eV. Within 1.5 eV of the Fermi level it is lowest (0.51) at the Fermi level."]}, "run_times": {"this_property": ["Our DFT code, r²SCAN single point with density of states (6 atoms, 10×10×10 k-mesh, 19×19×19 k-mesh for the density of states, spin-polarised): 54 s on 16 vCPUs (AMD EPYC)."]}}